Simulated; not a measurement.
{"formula": "CsCuSbSe3", "space_group": "P2_1/m", "property": "electric field gradients and quadrupole couplings", "method": {"name": "r²SCAN+rVV10", "program": "dft", "known_error": "In our tests on 74 crystals, 83 quadrupole couplings of various elements lay typically 10% from the measured ones, and within 25% four times in five, though small ones can be far off."}, "notes": ["The gradients are for atoms at rest. Vzz is the tensor's principal value of largest size. A coupling is the size of eQVzz/h, for the isotope's tabulated quadrupole moment Q (Stone, IAEA, INDC(NDS)-0833, 2021). A site's number counts its element's sites in the structure's order.", "Spin–orbit coupling is left out, which can move the gradients at and beside Sb. In our tests it moved some heavy elements' by next to nothing, and Bi's in Bi₂Se₃ by over half."], "caution": "Some of these results are doubtful; see the notes after them.", "values": {"sites": {"Cs": {"Vzz_1e21_V_per_m2": -8.11, "asymmetry": 0.94, "isotope": "133Cs", "quadrupole_coupling_size_MHz": 0.673, "highest_NQR_line_MHz": 0.13}, "Cu": {"Vzz_1e21_V_per_m2": 4.25, "asymmetry": 0.8, "Vzz_axis": "at 15° to its shortest bond (to Se)", "isotope": "63Cu", "quadrupole_coupling_size_MHz": 22.6, "highest_NQR_line_MHz": 12.5}, "Sb": {"Vzz_1e21_V_per_m2": -1.2, "asymmetry": 0.7, "isotope": "121Sb", "quadrupole_coupling_size_MHz": 15.7, "highest_NQR_line_MHz": 4.36}, "Se1": {"Vzz_1e21_V_per_m2": -15.6, "asymmetry": 0.14}, "Se2": {"Vzz_1e21_V_per_m2": 5.13, "asymmetry": 0.26}, "Se3": {"Vzz_1e21_V_per_m2": -15.2, "asymmetry": 0.37}}}, "structure": {"cell": {"a": 9.784, "b": 3.995, "c": 9.819, "beta": 113.17}, "sites": [["Cs", "2e", 0.2115, 0.25, 0.2496], ["Cu", "2e", 0.0689, 0.25, 0.5797], ["Sb", "2e", 0.6704, 0.25, 0.1418], ["Se", "2e", 0.1265, 0.25, 0.8515], ["Se", "2e", 0.5233, 0.25, 0.832], ["Se", "2e", 0.8015, 0.25, 0.4527]], "relaxed_in": "r²SCAN+rVV10", "starting_structure": "a calculated one from the Alexandria database"}, "ground_state": {"method": "r²SCAN+rVV10", "program": "dft", "energy_above_hull_meV_per_atom": 47, "magnetic_order": "none"}, "notes_on_the_results": {"notes": ["By Löwdin's projections, Cu's d orbitals hold 9.72 electrons, and dxy + dx²−y² − (dxz + dyz)/2 − dz² is +0.10, with z along the axis of Vzz. These counts move charge from anions to cations, so they compare only between sites with like neighbours, and to about 0.03 electron. A positive imbalance makes Vzz more positive, but uneven p orbitals, which aren't counted, often outweigh it.", "At Cs, Sb, Se1, Se2 and Se3, a coarser mesh of k-points may change the gradient by up to a quarter, or by 0.04 × 10²¹ V/m² where it is small.", "Where the asymmetry is near 1, Vzz's sign and axis say little."]}, "run_times": {"this_property": ["r²SCAN+rVV10 single point with electric field gradients, 2 runs (12 atoms): 22 s (240 k-points) and 59 s (512 k-points) on 16 vCPUs (Intel Xeon).", "r²SCAN+rVV10 single point (12 atoms, 240 k-points): 14 s on 16 vCPUs (AMD EPYC).", "Together these used 25 vCPU-minutes."]}}